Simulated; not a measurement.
{"formula": "C13H3BBr6F2N2S", "space_group": "P-1", "property": "refractive index and optical absorption", "method": {"name": "r²SCAN+rVV10 by independent particles, moved to HSE06's gap, without excitons, local fields, phonons or spin–orbit coupling", "program": "dft", "known_error": "In our tests on three crystals of molecules or rare-gas atoms the refractive index was 6 to 9% too high, partly because their relaxed cells are denser than the measured ones."}, "notes": ["Local fields, which are strong in a molecule or a molecular ion, would lower the index most along its bonds, and can halve the birefringence.", "The onsets rest on HSE06's gap, which is too narrow in such crystals, and leave out excitons, which lower a real edge and so take back much of that error, or reverse it. In our two tests, that gap lay 0.3 and 0.4 eV above the measured edge of absorption.", "Coordinates of k are in the reciprocal axes of the conventional cell."], "caution": "The crystal's structure or ground state is in some doubt; see the notes after the results.", "values": {"refractive_index_at_long_wavelengths": 2.02, "electronic_permittivity": 4.16, "refractive_index_at_589_nm": 3.21, "refractive_index_at_589_nm_by_polarisation": {"at 29° from c": 1.76, "at 44° from a": 2.35, "at 34° from b": 5.53}, "birefringence_at_long_wavelengths": 0.624, "birefringence_at_589_nm": 3.772, "abbe_number": null, "onset_of_direct_absorption_at_1_per_μm_eV": 1.95, "onset_above_band_gap_eV": 0.06, "onset_of_direct_absorption_at_10_per_μm_eV": 2.11, "direct_absorption_at_589_nm_per_μm": 9.0, "efficiency_of_an_ideal_solar_cell_0.5_μm_thick_by_direct_absorption_percent": 22.7}, "structure": {"cell": {"a": 9.103, "b": 10.638, "c": 10.609, "alpha": 114.9, "beta": 99.75, "gamma": 89.88}, "sites": [["C", "2i", 0.0049, 0.2564, 0.239], ["C", "2i", 0.0432, 0.1642, 0.8625], ["C", "2i", 0.0693, 0.3087, 0.908], ["C", "2i", 0.0838, 0.924, 0.2183], ["C", "2i", 0.0897, 0.0635, 0.2418], ["C", "2i", 0.1526, 0.2897, 0.3156], ["C", "2i", 0.2059, 0.1686, 0.3174], ["C", "2i", 0.2112, 0.3455, 0.9891], ["C", "2i", 0.206, 0.8225, 0.382], ["C", "2i", 0.2117, 0.874, 0.2832], ["C", "2i", 0.2696, 0.2234, 0.9922], ["C", "2i", 0.3606, 0.8824, 0.2595], ["C", "2i", 0.4602, 0.8371, 0.3395], ["H", "2i", -0.0085, 0.3754, 0.8835], ["H", "2i", 0.3155, 0.1558, 0.3653], ["H", "2i", 0.3891, 0.9168, 0.1835], ["B", "2i", 0.1905, 0.9578, 0.8787], ["N", "2i", 0.0325, 0.8801, 0.8069], ["N", "2i", 0.1684, 0.1146, 0.9167], ["S", "2i", 0.3787, 0.788, 0.4483], ["Br", "2i", 0.0422, 0.8025, 0.4581], ["Br", "2i", 0.1252, 0.6216, 0.792], ["Br", "2i", 0.2559, 0.464, 0.3979], ["Br", "2i", 0.3141, 0.5204, 0.0724], ["Br", "2i", 0.3358, 0.1791, 0.6628], ["Br", "2i", 0.4577, 0.2075, 0.0788], ["F", "2i", 0.2416, 0.9395, 0.9995], ["F", "2i", 0.2887, 0.9096, 0.7849]], "relaxed_in": "r²SCAN+rVV10", "starting_structure": "a measured one from the Crystallography Open Database"}, "ground_state": {"method": "r²SCAN+rVV10", "program": "dft", "energy_above_hull_meV_per_atom": 268, "magnetic_order": "none"}, "notes_on_the_results": {"notes": ["Every transition is moved up by 0.49 eV, which makes the least direct gap 1.93 eV, as in HSE06. The band gap in HSE06 is 1.89 eV, and without phonons nothing is absorbed between the two.", "The transition across r²SCAN+rVV10's least direct gap, at the zone-boundary point k = (0.5, 0, −0.5), is forbidden or nearly so: its Kane energy 2|p|²/m is under 0.01 eV. The first transition at that point whose mean Kane energy is 1 eV or more lies 2.73 eV higher.", "Some polarisation reaches 1 per μm at 1.93 eV, and at 3.86 eV all of them do, a spread of 1.93 eV. The first polarisation lies at 33° from b and the last at 45° from c, 50° apart.", "Up to 9 eV, the mean ε₂, smoothed by 0.1 eV, has 6 peaks, of which the lowest in energy and the most prominent are 7.8 at 2.2 eV, 1.6 at 3.3 eV, 2.5 at 5.4 eV and 2.4 at 6.4 eV.", "Light of 589 nm lies above the direct gap, so the index there is the real part of a complex one, which we haven't tested and which can change fast with the wavelength. The mean index doesn't rise from 656 nm to 486, where it is 2.48 and 1.41, so it has no Abbe number.", "The mean indices, the absorption, its onsets and the efficiency are from n and k averaged over the three principal polarisations, whose permittivities are the eigenvalues of the complex tensor. The electronic permittivity is the mean of those eigenvalues in the static limit, and so needn't be the mean index squared. At 589 nm the three polarisations have indices of 1.76, 2.35 and 5.53, and coefficients 4πk/λ of 0.06, 0.38 and 27 per μm. The onsets that are given for single polarisations are for linear ones, which needn't be these. Where the polarisations differ much, a real film or powder can be far from their mean, depending on its grains' size and orientation.", "Sunlight (AM1.5G) offers 17.2 mA/cm² above the band gap of 1.89 eV, of which a film 500 nm thick on a mirror, with no reflection at its front, absorbs 15.5. With only the radiative loss of a perfect absorber with that gap, a film's efficiency would be 22.7%.", "The remaining notes are on the crystal's structure and ground state.", "In our tests on crystals of molecules, so narrow a gap in r²SCAN+rVV10 was typically 25 to 40% narrower than HSE06's, which may itself be too narrow."]}, "run_times": {"this_property": ["HSE06 single point with band energies (56 atoms, 8 k-points, bands at 6 k-points): 77 s on 32 vCPUs (Intel Xeon).", "r²SCAN+rVV10 single point with independent-particle optics (56 atoms, 3×3×3 k-mesh, 315 bands, k·p interpolation between the k-points): 3.1 min on 16 vCPUs (Intel Xeon).", "r²SCAN+rVV10 single point with independent-particle optics (56 atoms, 3×3×3 k-mesh, 1 k-point for the optics, 74 empty bands): 98 s on 16 vCPUs (Intel Xeon).", "Together these used 2.0 vCPU-hours."]}}